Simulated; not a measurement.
{"formula": "La(SeO3)2", "space_group": "P2_1/c", "property": "refractive index and optical absorption", "method": {"name": "r²SCAN by independent particles, moved to HSE06's gap, without excitons, local fields, phonons or spin–orbit coupling", "program": "dft", "known_error": "We have no test on magnets, and in our tests on 54 other crystals with direct gaps over 1.2 eV, it missed the refractive index measured below the gap by 3% on average."}, "notes": ["The onsets share the error of HSE06's gap. We have no test on such magnets, and in our tests on 44 magnetic insulators of 3d metals HSE06 missed the measured gap by 0.7 eV on average.", "The remaining notes are on the crystal's structure and ground state.", "r²SCAN can choose the wrong magnetic order, or give one to a crystal that really has none."], "caution": "Some of these results are doubtful; see the notes after them.", "structure": {"cell": {"a": 7.302, "b": 11.333, "c": 9.109, "beta": 128.75}, "sites": [["La", "4e", 0.2468, 0.0931, 0.4922], ["Se", "4e", 0.183, 0.7053, 0.9218], ["Se", "4e", 0.2698, 0.0895, 0.0812], ["O", "4e", 0.0068, 0.6003, 0.9142], ["O", "4e", 0.0283, 0.7634, 0.1905], ["O", "4e", 0.1227, 0.0895, 0.1659], ["O", "4e", 0.3881, 0.6065, 0.9642], ["O", "4e", 0.4277, 0.2134, 0.1546], ["O", "4e", 0.4629, 0.5209, 0.6773]], "relaxed_in": "r²SCAN", "starting_structure": "a guess, made by putting other elements into another crystal's structure, and relaxing or resizing it with learned potentials"}, "values": {"refractive_index_at_long_wavelengths": 2.15, "electronic_permittivity": 4.67, "refractive_index_at_589_nm": 1.51, "refractive_index_at_589_nm_by_polarisation": {"nearly perpendicular to the ab plane": 0.42, "along b": 2.0, "at 4° from a": 2.1}, "birefringence_at_long_wavelengths": 0.472, "birefringence_at_589_nm": 1.674, "abbe_number": null, "onset_of_direct_absorption_at_1_per_μm_eV": 1.57, "onset_above_band_gap_eV": 0.04, "onset_of_direct_absorption_at_10_per_μm_eV": 1.61, "direct_absorption_at_589_nm_per_μm": 19, "efficiency_of_an_ideal_solar_cell_0.5_μm_thick_by_direct_absorption_percent": 30.0}, "ground_state": {"method": "r²SCAN", "program": "dft", "energy_above_hull_meV_per_atom": 95, "magnetic_order": "antiferromagnetic"}, "notes_on_the_results": {"notes": ["Every transition is moved up by 0.84 eV, which makes the least direct gap 1.57 eV, as in HSE06. The band gap in HSE06 is 1.53 eV, and without phonons nothing is absorbed between the two.", "The transition across r²SCAN's least direct gap is weak: its Kane energy 2|p|²/m is 0.08 eV, as a mean over polarisations. Several states lie at each end, and the Kane energy is summed over those at one end. No transition at that point up to 3.0 eV higher has a mean Kane energy of 1 eV. But absorption is strong just above that gap, so the transition across the least direct gap doesn't describe the edge.", "The polarisations' onsets lie close together: their spread, from where one reaches 1 per μm to where all do, is 0.03 eV.", "Up to 9 eV, the mean ε₂, smoothed by 0.1 eV, has peaks of 6.1 at 1.7 eV, 1.4 at 2.7 eV, 0.68 at 3.9 eV and 4.0 at 8.7 eV.", "Light of 589 nm lies above the direct gap, so the index there is the real part of a complex one, which we haven't tested and which can change fast with the wavelength. The mean index doesn't rise from 656 nm to 486, where it is 2.37 and 1.84, so it has no Abbe number.", "The mean indices, the absorption, its onsets and the efficiency are from n and k averaged over the three principal polarisations, whose permittivities are the eigenvalues of the complex tensor. The electronic permittivity is the mean of those eigenvalues in the static limit, and so needn't be the mean index squared. At 589 nm the three polarisations have indices of 0.42, 2.00 and 2.09, and coefficients 4πk/λ of 49, 4.0 and 4.2 per μm. Where the polarisations differ much, a real film or powder can be far from their mean, depending on its grains' size and orientation. For the first polarisation, ε₁ is negative, and a flat face would reflect 77% of the light, so the coefficient says how fast light dies away inside the crystal, and not how much of a beam is absorbed. Strong transitions at lower photon energies push at least one polarisation's ε₁ near or below zero there. Local fields and those transitions' lifetimes would move and weaken that resonance, so the values at this wavelength are only rough.", "Sunlight (AM1.5G) offers 28.1 mA/cm² above the band gap of 1.53 eV, of which a film 500 nm thick on a mirror, with no reflection at its front, absorbs 26.5. With only the radiative loss of a perfect absorber with that gap, a film's efficiency would be 30.0%. That is as uncertain as the absorption near the edge.", "The shift exceeds the gap that it corrects, so the strength of the absorption near the edge is uncertain. Where that absorption is strong, the index is uncertain too, even at long wavelengths. In a magnet one shift for all transitions is crude, and those within an ion's own shell, which colour many such crystals, are missing. Local fields, which are strong in a molecule or a molecular ion, would lower the index most along its bonds, and can halve the birefringence. r²SCAN misplaces the f levels of La, so the transitions from or to them are unreliable.", "The remaining notes are on the crystal's structure and ground state.", "Learned potentials relaxed some other structures of this formula and put them higher, and DFT didn't calculate them, so one may still be lower.", "Where a spin is spread over several atoms, as here, the gap in r²SCAN was typically about half of HSE06's in our tests."]}, "run_times": {"this_property": ["HSE06 single point with band energies (72 atoms, 4 k-points, bands at 2 k-points, spin-polarised): 2.4 min on 32 vCPUs (Intel Xeon).", "r²SCAN single point with independent-particle optics (72 atoms, 36 k-points, 650 bands, k·p interpolation between the k-points, spin-polarised): 11 min on 16 vCPUs (Intel Xeon).", "r²SCAN single point with independent-particle optics (72 atoms, 36 k-points, 1 k-point for the optics, 190 empty bands, spin-polarised): 4.6 min on 16 vCPUs (Intel Xeon).", "Together these used 5.5 vCPU-hours."]}}